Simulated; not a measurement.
{"material": "amorphous SiO₂/largely crystalline HfO₂ with an oxide layer of Tl, at 3.6×10¹⁴ cations/cm²", "family": "thinner and thicker dipole layers between amorphous silica and largely crystalline hafnia", "design": {"dopant": "Tl", "codopant": null, "share": 50, "cations": 4}, "added_cations_1e14_per_cm2": {"Tl": 3.63}, "method": "Learned potentials made this structure. NEP89 quenched the two films, and PET-MAD relaxed them, and then, with every mass set to 25 u, melted the middle of the stack at 5000 K, held it at 3200 K for 4.5 ps, cooled it to 1400 K in 9 ps and then to 100 K, and relaxed it. r²SCAN at 500 eV (PAW, Γ point, dipole correction) then relaxed it for up to 12 steps, towards 0.12 eV/Å. Atoms tagged 0 stayed where the potentials put them, and those tagged 2 moved as one body. The undoped stacks' and crystalline oxides' values were calculated beforehand in the DFT code, with the same PAW files. A threshold shift is the vacuum step of a blank, which is the same stack with a layer of HfO₂, less this stack's. The blank's layer has as many cations as this one. What HSE06 adds to the blank is taken from a blank with eight. No cell was tested for whether bonds still join the silica to the hafnia.", "check_against_measurements": "At this dose the method failed its check. With La, Al and Y, mean shifts from the blank were 0.165 V off, where predicting no shift gives 0.166, though the three came out in the measured order. From the stack with no layer, which wasn't the check's zero, they were 0.05 V off. The measured values were interpolated or scaled from other doses, and the other elements and quantities are unchecked at this one. No measured shift was compared for Tl.", "limits": "There is no silicon channel, gate metal or fixed charge, and the layer was put at the interface by hand. The potentials have no explicit long-range electrostatics. PET-MAD's energies favour large dipoles more than r²SCAN's do, so it probably exaggerates differences between layers. The slab's free faces can set its gap. The melt's height is fixed by an assumed volume for each oxide, which the added thickness mostly repeats.", "note": "This is one small glass. Its step scatters from glass to glass by 0.6 to 1.2 V, depending on the layer, so only the mean of many is a prediction. A state's shares are as the DFT code divides it among the atoms, and another division would give other shares.", "zero_of_the_shifts": "The blank only adds HfO₂ to HfO₂, which should shift nothing, yet its vacuum step lies 0.21 ± 0.05 V from that of the stack with no layer, for an unknown cause. So the zero of these shifts is unsure by about that much, and those from the blank were mostly more negative than the measured ones.", "threshold_shift_of_all_cells_V": {"mean": -0.675, "standard_error": 0.078, "cells": 127, "mean_from_the_stack_with_no_layer": -0.463}, "r2SCAN": {"vacuum_step_hafnia_less_silica_eV": -0.806, "slab_gap_eV": 3.971, "highest_filled_state_shares": {"Si": 0.03, "O": 0.64, "Hf": 0.01, "Tl": 0.31}, "lowest_empty_state_shares": {"Si": 0.04, "O": 0.34, "Hf": 0.08, "Tl": 0.54}, "threshold_shift_V": 0.204, "largest_force_left_eV_per_angstrom": 0.593, "dopants": {"Tl": {"effective_coordination_number": 3.78, "oxygen_bond_angstrom": 2.622, "share_of_its_oxygens_on_Si": 0.44, "share_of_its_oxygens_on_Hf": 0.67}}, "Si_O_Si_bridges": 46, "oxygens_on_one_Si": 4, "O_O_bonds": 0}, "structure_from_the_learned_potentials": {"cell_angstrom": [10.5, 10.5, 28.0], "elements": "Si Si O O O O O Si O O Si O O O Si O O O Si O O Si Si O O O O Si O O O O Si O Si O Si O Si O O O O O Si O Si Si Si O O Si Si O O O O O O Si O O O O O Si O Si Si O Si O O O O Hf O Hf Hf Hf O O O O O O Hf Hf Hf O O O Hf Hf Hf O O O O O Hf O O O O Hf Hf O O Hf O Hf O O O Hf Hf O O O Hf Hf O O Hf O Hf Hf O Hf O Hf O O O O O O O O O O O O O Tl O Tl Tl Tl", "tags": "000111010100000011001001000110110001111011011111100000000101101100010110222122122112112112122112112122221111222212121212121111222122111111112222111111", "positions_angstrom": [[7.484, 8.54, 6.278], [7.099, 0.85, 6.267], [1.597, 6.34, 5.936], [5.332, 0.394, 11.93], [5.329, 4.427, 12.365], [8.105, 0.017, 11.692], [4.735, 9.194, 8.945], [1.802, 9.136, 11.702], [6.748, 2.186, 5.4], [9.935, 1.808, 11.31], [2.865, 2.581, 6.403], [6.34, 3.605, 7.511], [8.898, 7.745, 6.325], [1.711, 3.65, 5.966], [1.023, 4.974, 6.577], [5.766, 0.5, 7.166], [2.671, 5.069, 12.431], [7.987, 4.641, 12.674], [5.43, 6.338, 6.042], [4.28, 2.982, 5.763], [6.928, 2.394, 11.505], [6.027, 9.98, 8.417], [9.657, 0.68, 8.097], [9.982, 4.451, 9.981], [5.428, 6.012, 7.657], [2.886, 7.628, 7.893], [1.308, 4.886, 8.179], [3.835, 4.005, 11.891], [1.186, 6.255, 10.568], [9.919, 5.189, 6.386], [6.601, 0.383, 9.638], [0.044, 5.686, 12.962], [6.574, 5.019, 8.294], [10.076, 2.051, 8.891], [5.82, 3.424, 5.97], [1.557, 2.895, 10.285], [6.751, 0.815, 11.188], [3.586, 2.443, 12.482], [1.402, 6.148, 12.184], [6.456, 7.503, 5.612], [3.556, 1.237, 10.183], [8.654, 5.773, 14.993], [7.07, 8.876, 7.826], [1.792, 7.719, 12.547], [6.739, 3.539, 12.672], [6.549, 4.924, 9.862], [9.267, 4.88, 13.766], [3.795, 0.962, 11.764], [9.601, 0.203, 11.026], [3.097, 2.569, 8.002], [2.08, 8.963, 5.807], [1.762, 10.338, 6.637], [2.645, 7.499, 6.288], [8.332, 1.097, 7.287], [2.472, 10.2, 8.081], [7.482, 9.965, 5.466], [10.321, 6.966, 8.336], [2.449, 8.795, 10.258], [4.007, 6.961, 5.599], [0.419, 5.669, 9.292], [2.77, 10.324, 12.342], [2.395, 1.121, 5.882], [9.504, 10.244, 9.437], [3.836, 3.871, 10.271], [0.201, 0.15, 6.966], [9.241, 6.435, 7.215], [7.943, 5.784, 7.906], [10.456, 2.878, 10.171], [3.154, 8.936, 8.814], [0.28, 9.759, 11.66], [2.996, 2.659, 9.59], [5.884, 4.93, 5.314], [5.73, 4.189, 20.67], [5.732, 7.689, 20.663], [8.257, 0.696, 20.864], [0.235, 7.7, 18.505], [8.254, 7.694, 20.861], [4.473, 0.689, 22.247], [5.493, 0.693, 18.529], [9.723, 4.192, 22.259], [3.003, 7.686, 20.854], [4.388, 9.439, 18.796], [6.859, 0.689, 17.026], [0.483, 0.702, 20.665], [1.634, 4.226, 17.064], [1.636, 5.944, 19.018], [4.475, 4.187, 22.252], [8.19, 2.45, 17.39], [2.923, 9.418, 17.431], [5.763, 2.441, 22.627], [9.615, 2.414, 18.842], [0.479, 4.189, 20.676], [9.723, 7.692, 22.248], [8.292, 5.966, 17.015], [0.222, 4.192, 18.526], [3.324, 2.435, 22.682], [1.651, 9.436, 19.004], [9.794, 3.433, 14.166], [0.515, 9.444, 22.61], [6.905, 2.449, 18.983], [1.892, 9.44, 21.143], [0.481, 7.688, 20.665], [3.007, 0.692, 20.856], [3.324, 9.437, 22.668], [9.619, 9.457, 18.849], [0.238, 0.69, 18.528], [5.555, 4.226, 18.519], [6.506, 2.946, 14.139], [8.574, 5.947, 22.68], [9.727, 0.693, 22.25], [5.734, 0.699, 20.668], [1.887, 2.439, 21.156], [1.643, 0.664, 17.072], [5.763, 9.44, 22.614], [4.103, 7.678, 16.982], [7.139, 5.942, 21.152], [2.915, 2.441, 17.403], [8.255, 4.192, 20.873], [6.883, 4.17, 16.994], [3.325, 5.942, 22.678], [5.568, 7.65, 18.494], [7.142, 9.444, 21.151], [1.649, 2.445, 18.985], [9.638, 5.96, 18.61], [8.19, 9.438, 17.418], [4.091, 4.205, 16.961], [4.472, 7.687, 22.242], [1.887, 5.936, 21.155], [8.576, 9.443, 22.679], [2.909, 5.963, 17.448], [0.514, 5.944, 22.626], [7.139, 2.443, 21.157], [1.661, 7.691, 17.063], [9.384, 7.823, 16.939], [4.089, 0.69, 16.95], [9.322, 0.693, 16.978], [6.896, 5.942, 18.918], [6.898, 9.442, 18.993], [4.382, 2.446, 18.776], [6.914, 7.734, 16.982], [8.575, 2.442, 22.686], [5.763, 5.941, 22.619], [0.515, 2.439, 22.629], [3.004, 4.188, 20.87], [4.365, 5.936, 18.819], [5.596, 5.228, 14.975], [9.361, 4.078, 17.009], [7.563, 6.649, 10.905], [1.255, 2.705, 14.71], [5.715, 0.692, 14.727]]}, "structure_after_r2SCAN": {"cell_angstrom": [10.5, 10.5, 28.0], "elements": "Si Si O O O O O Si O O Si O O O Si O O O Si O O Si Si O O O O Si O O O O Si O Si O Si O Si O O O O O Si O Si Si Si O O Si Si O O O O O O Si O O O O O Si O Si Si O Si O O O O Hf O Hf Hf Hf O O O O O O Hf Hf Hf O O O Hf Hf Hf O O O O O Hf O O O O Hf Hf O O Hf O Hf O O O Hf Hf O O O Hf Hf O O Hf O Hf Hf O Hf O Hf O O O O O O O O O O O O O Tl O Tl Tl Tl", "tags": "000111010100000011001001000110110001111011011111100000000101101100010110222122122112112112122112112122221111222212121212121111222122111111112222111111", "positions_angstrom": [[7.484, 8.54, 6.278], [7.099, 0.85, 6.267], [1.597, 6.34, 5.936], [5.386, 0.34, 11.914], [5.482, 4.384, 12.409], [8.171, -0.018, 11.659], [4.735, 9.194, 8.945], [1.848, 9.1, 11.72], [6.748, 2.186, 5.4], [10.015, 1.794, 11.312], [2.865, 2.581, 6.403], [6.34, 3.605, 7.511], [8.898, 7.745, 6.325], [1.711, 3.65, 5.966], [1.023, 4.974, 6.577], [5.766, 0.5, 7.166], [2.886, 5.096, 12.351], [8.137, 4.547, 12.758], [5.43, 6.338, 6.042], [4.28, 2.982, 5.763], [7.01, 2.347, 11.548], [6.027, 9.98, 8.417], [9.657, 0.68, 8.097], [10.006, 4.452, 9.99], [5.428, 6.012, 7.657], [2.886, 7.628, 7.893], [1.308, 4.886, 8.179], [4.007, 3.972, 11.88], [1.274, 6.233, 10.531], [9.919, 5.189, 6.386], [6.634, 0.378, 9.627], [0.296, 5.351, 12.863], [6.574, 5.019, 8.294], [10.076, 2.051, 8.891], [5.82, 3.424, 5.97], [1.606, 2.93, 10.265], [6.801, 0.778, 11.185], [3.71, 2.416, 12.47], [1.558, 6.072, 12.129], [6.456, 7.503, 5.612], [3.559, 1.193, 10.191], [9.088, 6.113, 14.752], [7.07, 8.876, 7.826], [1.828, 7.66, 12.54], [6.841, 3.467, 12.761], [6.576, 4.912, 9.86], [9.457, 4.834, 13.796], [3.859, 0.921, 11.769], [9.669, 0.187, 11.014], [3.097, 2.569, 8.002], [2.08, 8.963, 5.807], [1.762, 10.338, 6.637], [2.645, 7.499, 6.288], [8.332, 1.097, 7.287], [2.472, 10.2, 8.081], [7.482, 9.965, 5.466], [10.321, 6.966, 8.336], [2.472, 8.777, 10.264], [4.007, 6.961, 5.599], [0.436, 5.673, 9.291], [2.829, 10.284, 12.358], [2.395, 1.121, 5.882], [9.556, 10.23, 9.428], [3.964, 3.799, 10.262], [0.201, 0.15, 6.966], [9.241, 6.435, 7.215], [7.943, 5.784, 7.906], [10.503, 2.876, 10.161], [3.154, 8.936, 8.814], [0.333, 9.738, 11.663], [3.052, 2.634, 9.597], [5.884, 4.93, 5.314], [6.95, 4.72, 20.323], [6.952, 8.221, 20.316], [9.477, 1.227, 20.517], [1.428, 8.218, 18.159], [9.474, 8.225, 20.514], [5.693, 1.22, 21.9], [6.724, 1.236, 18.201], [10.943, 4.723, 21.912], [4.223, 8.217, 20.507], [5.592, 9.973, 18.46], [8.089, 1.222, 16.707], [1.702, 1.233, 20.319], [2.841, 4.723, 16.689], [2.841, 6.46, 18.67], [5.694, 4.718, 21.906], [9.364, 3.021, 16.912], [4.135, 9.961, 17.091], [6.983, 2.972, 22.28], [10.826, 2.959, 18.381], [1.699, 4.721, 20.329], [10.943, 8.224, 21.901], [9.388, 6.491, 16.833], [1.425, 4.736, 18.17], [4.544, 2.966, 22.335], [2.861, 9.985, 18.647], [9.746, 3.423, 14.57], [1.735, 9.975, 22.263], [8.116, 2.958, 18.63], [3.111, 9.971, 20.796], [1.701, 8.219, 20.319], [4.227, 1.224, 20.51], [4.544, 9.968, 22.321], [10.828, 9.985, 18.47], [1.443, 1.233, 18.157], [6.73, 4.738, 18.202], [6.602, 2.857, 14.2], [9.793, 6.478, 22.334], [10.946, 1.224, 21.904], [6.954, 1.231, 20.321], [3.107, 2.971, 20.809], [2.857, 1.229, 16.692], [6.983, 9.972, 22.268], [5.294, 8.21, 16.631], [8.359, 6.473, 20.806], [4.142, 2.986, 17.071], [9.475, 4.724, 20.526], [8.061, 4.672, 16.73], [4.545, 6.473, 22.332], [6.74, 8.207, 18.17], [8.362, 9.975, 20.804], [2.868, 2.972, 18.632], [10.831, 6.497, 18.368], [9.403, 9.965, 17.062], [5.3, 4.765, 16.639], [5.692, 8.218, 21.896], [3.107, 6.468, 20.808], [9.796, 9.974, 22.332], [4.097, 6.485, 17.114], [1.734, 6.475, 22.28], [8.359, 2.974, 20.811], [2.849, 8.215, 16.726], [10.543, 8.283, 16.598], [5.307, 1.22, 16.63], [10.559, 1.19, 16.568], [8.102, 6.488, 18.572], [8.114, 9.979, 18.649], [5.576, 2.979, 18.455], [8.065, 8.279, 16.654], [9.795, 2.973, 22.34], [6.983, 6.472, 22.272], [1.735, 2.97, 22.283], [4.224, 4.72, 20.523], [5.563, 6.484, 18.485], [6.522, 6.18, 14.58], [10.571, 4.732, 16.654], [7.671, 6.574, 10.89], [1.601, 2.797, 14.574], [7.034, 0.58, 14.515]]}, "run_times": ["melt and quench of 2 cells with the learned potential PET-MAD, 64 runs (150 atoms): 1,851 to 4,333 s each on 4 vCPUs (AMD EPYC, Intel Xeon).", "r²SCAN relaxation, 127 runs (150 atoms): 107 to 1,980 s each on 16 vCPUs (AMD EPYC, Intel Xeon).", "HSE06 single point, 4 runs (150 atoms): 478 to 861 s each on 16 vCPUs (AMD EPYC, Intel Xeon)."]}